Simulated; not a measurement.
{"formula": "Ba6NiAg3", "space_group": "P2_1/c", "property": "electric field gradients and quadrupole couplings", "method": {"name": "r²SCAN", "program": "our DFT code", "known_error": "In our tests on 74 crystals, 83 quadrupole couplings of various elements lay typically 10% from the measured ones, and within 25% four times in five, though small ones can be far off."}, "notes": ["The gradients are for atoms at rest. Vzz is the tensor's principal value of largest size. A coupling is the size of eQVzz/h, for the isotope's tabulated quadrupole moment Q (Stone, IAEA, INDC(NDS)-0833, 2021). A site's number counts its element's sites in the structure's order.", "The gradient at Ni is less sure than the known error says. In our repeats of gradients over 0.3 × 10²¹ V/m² that passed our other checks, our DFT code's and VASP's sizes differed by over a quarter at 17 of 48 sites of Ni and 12 of 44 of Ir, against 4% of all others."], "caution": "Some of these results are doubtful; see the notes after them.", "values": {"sites": {"Ba1": {"Vzz_1e21_V_per_m2": 3.11, "asymmetry": 0.4, "Vzz_axis": "at 67° to its shortest bond (to Ni)", "isotope": "137Ba", "quadrupole_coupling_size_MHz": 17.7, "highest_NQR_line_MHz": 9.09}, "Ba2": {"Vzz_1e21_V_per_m2": -4.38, "asymmetry": 0.77, "Vzz_axis": "towards a neighbouring Ni", "isotope": "137Ba", "quadrupole_coupling_size_MHz": 25.0, "highest_NQR_line_MHz": 13.7}, "Ba3": {"Vzz_1e21_V_per_m2": -4.21, "asymmetry": 0.66, "Vzz_axis": "towards a neighbouring Ag", "isotope": "137Ba", "quadrupole_coupling_size_MHz": 24.0, "highest_NQR_line_MHz": 12.8}, "Ni": {"Vzz_1e21_V_per_m2": -1.37, "asymmetry": 0.58, "isotope": "61Ni", "quadrupole_coupling_size_MHz": 5.38, "highest_NQR_line_MHz": 2.84}, "Ag1": {"Vzz_1e21_V_per_m2": 2.46, "asymmetry": 0.52}, "Ag2": {"Vzz_1e21_V_per_m2": -3.37, "asymmetry": 0.91}}}, "structure": {"cell": {"a": 8.016, "b": 8.826, "c": 14.12, "beta": 123.09}, "sites": [["Ba", "4e", 0.0946, 0.043, 0.2402], ["Ba", "4e", 0.2344, 0.6909, 0.0713], ["Ba", "4e", 0.3771, 0.1695, 0.0646], ["Ni", "2a", 0, 0, 0], ["Ag", "2d", 0.5, 0, 0.5], ["Ag", "4e", 0.3047, 0.1111, 0.7547]], "relaxed_in": "r²SCAN", "starting_structure": "a calculated one from the Alexandria database"}, "ground_state": {"method": "r²SCAN", "program": "our DFT code", "energy_above_hull_meV_per_atom": 65, "magnetic_order": "none"}, "notes_on_the_results": {"notes": ["At Ni, Ag1 and Ag2, a coarser mesh of k-points may change the gradient by up to a quarter, or by 0.04 × 10²¹ V/m² where it is small.", "Where the asymmetry is near 1, Vzz's sign and axis say little."]}, "run_times": {"this_property": ["Our DFT code, r²SCAN single point with electric field gradients, 2 runs (20 atoms): 42 s (120 k-points) and 71 s (252 k-points) on 16 vCPUs (Intel Xeon)."]}}